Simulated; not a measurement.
{"formula": "YIr6Si4", "space_group": "P-6m2", "property": "orbital make-up of the electronic states", "method": {"name": "r²SCAN, with Löwdin's projections of the states", "program": "our DFT code", "known_error": "In our tests on 61 crystals, our DFT code and VASP agreed within 0.05 eV on a centre and 1 point on a share nine times in ten, but another choice of orbitals often changes a share by 10 to 60% of itself, and typically moves a centre by 0.1 eV, or by 0.3 for an early metal's d and 0.7 for a metal's p."}, "notes": ["Our DFT code projects the states on free atoms' orbitals, made orthogonal by Löwdin's method, and our own script averages over energy, so counts and shares are approximate.", "A shell's centre is the mean energy of the middle 80% of its filled states, over all its element's atoms, and its marks are the means around their 10% and 90% points. Its count includes its share of the bonds, so a formally empty shell has one too.", "Energies are from the Fermi level, and states are counted down to −12 eV, or −17 for Y 4d and Si 3p. A shell may have gaps between its marks, so its centre is a mean and needn't be a level. Weight in a distant band can pull a mark far out, and the centre too.", "Densities of states are of both spins, and are converged to about 5%, except beside narrow peaks and in dips. Those at the Fermi level are averaged over about 0.1 eV, so beside a steep edge they take in its tail.", "The rest of the states lies in shells that aren't named, such as most elements' outer s, or in no orbital, as between the atoms. Most metals' empty p shells aren't projected on, so their neighbours' counts and shares take in part of that weight.", "The d shell of Y is wide enough to take in part of the neighbours' states, so its weight in the filled states and at the Fermi level can be too high.", "These states are calculated without spin–orbit coupling, which would split Ir 5d."], "values": {"filled_shells": {"Y 4d": {"electrons_per_atom": 2.1, "centre_eV": -3.37, "lower_mark_eV": -8.2, "upper_mark_eV": -0.8}, "Ir 5d": {"electrons_per_atom": 8.1, "centre_eV": -3.59, "lower_mark_eV": -6.6, "upper_mark_eV": -1.3}, "Si 3p": {"electrons_per_atom": 2.8, "centre_eV": -5.06, "lower_mark_eV": -8.2, "upper_mark_eV": -1.7}}, "states_at_the_fermi_level_per_eV_per_atom": 0.27, "mean_states_per_eV_per_atom_in_ranges_from_the_fermi_level": {"−1.5 to 0 eV": 0.49, "−0.3 to 0 eV": 0.28, "0 to 0.3 eV": 0.28, "0 to 1.5 eV": 0.33}, "shares_at_the_fermi_level_percent": {"Ir 5d": 70, "Si 3p": 13, "Y 4d": 7, "the rest": 10}, "states_at_the_fermi_level_per_eV_per_atom_of_its_element": {"Y 4d": 0.2, "Ir 5d": 0.35, "Si 3p": 0.098}}, "structure": {"cell": {"a": 6.986, "c": 3.816}, "sites": [["Y", "1a", 0, 0, 0], ["Ir", "3j", 0.5329, 0.4671, 0], ["Ir", "3k", 0.1978, 0.8022, 0.5], ["Si", "1c", "1/3", "2/3", 0], ["Si", "3k", 0.8033, 0.1967, 0.5]], "relaxed_in": "r²SCAN", "starting_structure": "a calculated one from the Alexandria database"}, "ground_state": {"method": "r²SCAN", "program": "our DFT code", "energy_above_hull_meV_per_atom": 2, "magnetic_order": "none"}, "notes_on_the_results": {"notes": ["Within 1.5 eV of the Fermi level the density of states, per eV and atom and averaged over about 0.1 eV, is highest (1.09) at −1.45 eV. Within 1.5 eV of the Fermi level it is lowest (0.25) at +0.10 eV."]}, "run_times": {"this_property": ["Our DFT code, r²SCAN single point with density of states (11 atoms, 324 k-points, 2,057-point k-mesh for the density of states): 22 s on 16 vCPUs (AMD EPYC)."]}}